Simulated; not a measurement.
{"step": "Ge–H + H in a bond of the channel → bare Ge + H₂, in a cell of charge −1", "site": "a dangling bond on Ge, backed by three Ge", "place": "0.7 Å into the Ge from interface 2, the lower (001) face of Ge under HfO₂", "stack": "HfO₂ on Ge(001)", "series": ["H that takes the H off one passivated site (at H107, a dangling bond on Ge, backed by three Ge) in a stack of HfO₂ on Ge(001), by that H", "the step X–H + H in a bond of the channel → bare X + H₂, in a cell of charge −1 (X is the site's own atom), at the dangling bonds in a stack of HfO₂ on Ge(001)"], "model": "The clean cell has 215 atoms and is 11.4 × 11.4 Å in the plane. It repeats 15 Å of Ge and 13 Å of amorphous HfO₂, with no vacuum. The cell is a periodic stack of 15 Å of Ge(001), at its own r²SCAN lattice in the plane, and 13 Å of amorphous HfO₂, of about 10.0 g/cm³. The channel's two faces have 24 Ge–O and 4 Ge–H bonds, and 2 Ge–Ge between their own atoms. The film has just enough oxygen to close every shell. The learned potentials NEP89 and PET-MAD melted the film and cooled it over about 160 ps, with restraints that kept the faces' chosen bonds, the layers and a small dipole, and kept it from crystallising. It was chosen from several such quenches for a clean gap and a weak field in the channel, in r²SCAN. r²SCAN made and undid 12 defects in it, to let it settle, and relaxed its atoms and its period. A real interface has many local structures, and this is only one model.", "method": "Plane-wave PAW DFT in our DFT code, with waves that fade out about a cutoff of 510 eV and end at 561, the one k-point (¼, ¼, ¼) and 0.01 eV of Gaussian smearing. A model of springs sketched routes for this step, with its possible partners and the sides from which they meet. A learned potential followed those, and proposed 3 routes. The meta-GGA r²SCAN took a single point at each one's top, and relaxed the ends of the lowest 1, with all atoms free in a fixed lattice. It ran a climbing-image nudged elastic band of five inner images on 1 of them. The screened hybrid HSE06 then relaxed that route's ends and band again. The values in the double range-separated hybrid HISS are single points on HSE06's structures. A charge's periodic images are removed by this study's own solution of Komsa and Pasquarello's model for layered dielectrics. A band edge is the bulk's in the same functional, lined up by the potential in its layer. Every functional's start, top and end were solved with a search for lower electronic states. This is one step at one site of one model, and another mechanism can be lower. The energies have no vibrations, tunnelling or temperature.", "known_errors": "Against 10 measured activation energies of H₂'s reaction with dangling bonds and of the H's loss, with zero-point terms, HSE06 was 0.35 eV off on average (16% of their size). That missed our marks, but beat predicting no change between like cases. The others' mean misses were: HISS 0.36 eV (17%), r²SCAN 0.39 eV (18%). At the Si and Ge of a channel, its barriers counted from H₂ in the gas were on average 0.33 eV too low (21%), and its energies to free an H atom 0.48 eV too high (18%). Some of the measured barriers count from H₂ dissolved in the oxide, which could move that first error by 0.1 eV (6%) either way. Those are all in Si, SiGe, SiC or SiO₂, and no other material's, passivant's or step's energy was checked. This stack's HSE06 barrier for holes from Ge into amorphous HfO₂, as a mean over its interfaces, is 0.86 eV (32%) under the median of 6 laboratories' measurements, which span 0.6 eV. This stack's HSE06 barrier for electrons from Ge into amorphous HfO₂, as a mean over its interfaces, is 1.05 eV (53%) over the median of 3 laboratories' measurements. In 162 cases drawn at random, a wider search from another seed found a top over 0.1 eV lower in r²SCAN for 11, by up to 1.05 eV (65% of its barrier). In 124 cases, VASP's r²SCAN barrier on the same structures differed by 0.01 eV on average (0.9%). A site alone was relaxed once from the clean stack's structure, with no search for lower forms. ", "notes": ["In HSE06 and r²SCAN H217 starts on Ge2 alone, and not midway in a bond."], "conventions": "The reaction energy is the end's less the start's. Each is this route's own local minimum, with the reactants or the products side by side, and their lowest form can lie well under it. Atoms keep their numbers in the clean stack, but for added ones and the site's own H, which follow those, and z runs across the layers. Each near atom is given in one periodic image, so a bond may cross the cell's edge. An IAO charge is an atom's charge in our DFT code's intrinsic atomic orbitals. This thin cell's gap is wider than the bulk's, so it can hold a carrier on atoms that it would leave in a thick layer.", "bonds_in_HSE06": {"broken": ["Ge2–H217", "Ge5–H216"], "formed": ["Ge2–Ge11", "H216–H217"]}, "barrier_eV": {"HSE06": 0.81, "HISS": 1.01, "r²SCAN": 0.71}, "reverse_barrier_eV": {"HSE06": 1.59, "HISS": 1.73, "r²SCAN": 1.53}, "reaction_energy_eV": {"HSE06": -0.79, "HISS": -0.73, "r²SCAN": -0.82}, "eV over the neutral dangling bond alone, H₂ in the gas and an electron at the conduction edge of Ge": {"start": {"HSE06": 0.12, "HISS": 0.02, "r²SCAN": 0.31}, "top": {"HSE06": 0.93, "HISS": 1.03, "r²SCAN": 1.02}, "end": {"HSE06": -0.66, "HISS": -0.71, "r²SCAN": -0.51}}, "agreement_of_the_functionals": {"spread_of_the_barrier": "0.30 eV, or 37% of HSE06's barrier", "all_give_the_reaction_energy_one_sign": true}, "paths": {"HSE06": {"distance_along_it_angstrom": [0.0, 0.71, 1.56, 2.56, 3.59, 4.62, 5.61], "uncorrected_energy_eV": [0.0, 0.14, 0.79, -0.29, -0.53, -0.7, -0.81], "lengths_angstrom": {"Ge2–Ge11": [3.13, 2.92, 2.75, 2.46, 2.45, 2.45, 2.44], "Ge2–H217": [1.52, 1.52, 1.72, 2.52, 2.94, 3.09, 3.22], "Ge5–H216": [1.54, 1.54, 1.74, 2.18, 2.36, 2.58, 3.01], "Ge10–H217": [3.08, 3.02, 2.89, 3.15, 3.32, 3.23, 3.19], "H216–H217": [2.21, 1.93, 1.05, 0.75, 0.75, 0.75, 0.75]}}, "r²SCAN": {"distance_along_it_angstrom": [0.0, 1.4, 2.22, 3.14, 3.95, 4.89, 5.53], "uncorrected_energy_eV": [0.0, 0.68, -0.16, -0.51, -0.62, -0.8, -0.85], "lengths_angstrom": {"Ge2–Ge11": [3.14, 2.76, 2.47, 2.45, 2.45, 2.45, 2.45], "Ge2–H217": [1.52, 1.71, 2.38, 2.88, 3.01, 3.18, 3.25], "Ge5–H216": [1.54, 1.73, 2.12, 2.32, 2.44, 2.73, 3.04], "Ge10–H217": [3.09, 2.89, 3.07, 3.34, 3.29, 3.27, 3.25], "H216–H217": [2.24, 1.07, 0.75, 0.75, 0.75, 0.75, 0.74]}}}, "hydrogen's_vibrations_in_r²SCAN": {"moving_atoms_with_all_others_held": ["H216", "H217"], "harmonic_modes_per_cm": {"start": [531, 600, 682, 783, 2027, 2143], "top": ["685i", 555, 929, 963, 1112, 1478], "end": [186, 254, 276, 316, 422, 4354]}, "zero_point_energy_to_add_eV": {"barrier": {"H": -0.107, "D": -0.076}, "reverse_barrier": {"H": -0.048, "D": -0.034}, "reaction_energy": {"H": -0.06, "D": -0.042}}}, "rates": {"about": "Estimates as (kT/h) exp(−barrier/kT), with any zero-point term above, and with no entropy or tunnelling. They are for atoms that already lie as at that end, so the supply of a reactant isn't in them. A barrier under 0.15 eV has none, nor has a path with no top between its ends, or an end that is held or that lies over a dip. The isotope ratio is from the harmonic partition functions of the modes above. An error of 0.1 eV is a factor of 18 at 125 °C, and of 6 at 400 °C.", "forward at 125 °C": {"log10_per_second": {"HSE06": 4.0, "HISS": 1.5, "r²SCAN": 5.3}, "spread_in_decades": 3.8, "rate_over_that_with_D_for_every_moving_H": 2.9}, "forward at 400 °C": {"log10_per_second": {"HSE06": 7.9, "HISS": 6.4, "r²SCAN": 8.6}, "spread_in_decades": 2.2, "rate_over_that_with_D_for_every_moving_H": 2.0}, "reverse at 125 °C": {"log10_per_second": {"HSE06": -6.6, "HISS": -8.4, "r²SCAN": -5.8}, "spread_in_decades": 2.6, "rate_over_that_with_D_for_every_moving_H": 3.2}, "reverse at 400 °C": {"log10_per_second": {"HSE06": 1.6, "HISS": 0.6, "r²SCAN": 2.1}, "spread_in_decades": 1.5, "rate_over_that_with_D_for_every_moving_H": 2.5}}, "electrons_in_HSE06": {"gap of Ge, eV": 0.67, "start": {"iao_charges": {"H216": -0.03, "H217": -0.08, "Ge5": 0.01, "Ge2": 0.96, "Ge10": -0.1}}, "top": {"iao_charges": {"H216": 0.05, "H217": -0.09, "Ge5": -0.09, "Ge2": 0.92, "Ge10": -0.1}, "localised orbitals over the valence edge of Ge": [{"eV": -0.13, "spin": "both", "filling": 1.0, "largest_shares": {"Ge11": 0.14, "Ge5": 0.09, "Ge10": 0.09, "H217": 0.05}}]}, "end": {"iao_charges": {"H216": -0.02, "H217": 0.02, "Ge5": -0.12, "Ge2": 0.91, "Ge10": -0.08}, "localised orbitals over the valence edge of Ge": [{"eV": -0.3, "spin": "both", "filling": 1.0, "largest_shares": {"Ge5": 0.22, "Ge4": 0.06, "Ge13": 0.05, "Ge10": 0.04}}]}}, "ends_in_HSE06": {"start": [{"atom": "H216", "bonds_angstrom": {"Ge5": 1.54}}, {"atom": "H217", "bonds_angstrom": {"Ge2": 1.521}}, {"atom": "Ge5", "bonds_angstrom": {"H216": 1.54, "Ge13": 2.406, "Ge10": 2.452, "Ge4": 2.536}, "bond_angles_degrees": [104.3, 109.8, 110.1, 110.2, 110.3, 112.1]}, {"atom": "Ge2", "bonds_angstrom": {"H217": 1.521, "O104": 1.736, "O102": 1.835, "Ge10": 2.423}, "bond_angles_degrees": [100.1, 105.0, 106.7, 108.4, 113.7, 120.9]}, {"atom": "Ge10", "bonds_angstrom": {"Ge2": 2.423, "Ge18": 2.436, "Ge5": 2.452, "Ge21": 2.455}, "bond_angles_degrees": [88.7, 97.1, 112.4, 118.1, 118.1, 118.4]}], "end": [{"atom": "H216", "bonds_angstrom": {"H217": 0.746}}, {"atom": "H217", "bonds_angstrom": {"H216": 0.746}}, {"atom": "Ge5", "bonds_angstrom": {"Ge10": 2.511, "Ge13": 2.528, "Ge4": 2.597}, "bond_angles_degrees": [89.7, 94.0, 95.8]}, {"atom": "Ge2", "bonds_angstrom": {"O104": 1.729, "O102": 1.814, "Ge11": 2.445, "Ge10": 2.448}, "bond_angles_degrees": [103.1, 104.5, 107.6, 109.5, 115.3, 116.8]}, {"atom": "Ge10", "bonds_angstrom": {"Ge2": 2.448, "Ge18": 2.453, "Ge21": 2.466, "Ge5": 2.511}, "bond_angles_degrees": [101.2, 104.7, 107.3, 108.1, 109.7, 123.5]}]}, "near_atoms_in_HSE06_angstrom": {"start": {"H217": [0.09, 0.03, -0.29], "H216": [1.49, 1.66, 0.21], "Ge2": [-0.91, -0.62, 0.66], "O206": [-1.24, 0.5, -2.13], "O104": [-0.95, -2.31, 0.25], "O102": [-2.49, 0.25, 0.36], "Ge5": [1.01, 2.03, 1.62], "Ge10": [-0.01, 0.12, 2.78], "O141": [0.78, -1.72, -2.23], "O121": [2.87, 0.69, -1.93], "Hf182": [-0.52, -3.41, -1.38], "Hf135": [-0.55, -0.96, -3.61], "Hf129": [-0.34, 2.42, -2.96], "Ge4": [-0.86, 3.74, 1.48], "Hf123": [2.61, -1.02, -3.03], "Ge1": [-3.8, 1.17, 1.26], "O106": [-1.59, 3.95, -0.07], "O111": [0.62, 3.9, -2.06], "Ge11": [-2.57, -2.42, 2.6], "Ge21": [1.48, -1.41, 4.01], "O109": [1.1, -4.39, -0.31], "O108": [4.54, -0.41, 0.07], "Ge18": [-1.45, 1.4, 4.27], "Ge15": [2.92, -2.85, 2.54], "Hf199": [4.49, 1.41, -1.1], "Ge13": [2.83, 2.9, 2.93], "O154": [3.9, -2.32, -2.07], "Ge6": [4.68, -1.39, 1.55], "Ge7": [1.68, -4.68, 1.32], "O110": [4.47, 3.29, -0.04], "Ge23": [1.47, 4.37, 4.3]}, "top, those over 0.1 Å from the start": {"H217": [0.0, 0.0, 0.0], "H216": [0.65, 0.81, 0.16], "Ge2": [-1.11, -0.84, 1.01], "O104": [-0.86, -2.41, 0.29], "O102": [-2.56, 0.16, 0.45], "Ge5": [0.99, 1.96, 1.41], "Ge10": [0.08, 0.24, 2.88], "Ge13": [2.76, 2.82, 2.85]}, "end, those over 0.1 Å from the start": {"H217": [1.48, -1.33, 0.23], "H216": [2.09, -0.9, 0.26], "Ge2": [-1.49, -1.19, 1.46], "O104": [-0.81, -2.23, 0.27], "O102": [-2.62, -0.02, 0.67], "Ge5": [1.07, 1.84, 1.0], "Ge10": [0.11, 0.22, 2.66], "Ge4": [-0.8, 3.61, 1.39], "Ge11": [-2.84, -2.72, 2.81], "Ge13": [2.63, 2.72, 2.79]}}, "run_times": ["r²SCAN relaxation in our DFT code (215 atoms): 202 s on 16 vCPUs (AMD EPYC).", "r²SCAN single point with a search for lower states in our DFT code, 5 runs (214 to 216 atoms): 206 to 235 s each on 32 vCPUs (AMD EPYC, Intel Xeon).", "sketches of the reaction's routes from a model of springs: 3 s on 2 vCPUs (AMD EPYC).", "searches for saddles and their ends with a learned potential, and not DFT (216 atoms): 67 s on one shared H100.", "r²SCAN single point in our DFT code, 3 runs (216 atoms): 93 to 161 s each on 16 vCPUs (Intel Xeon, Intel Xeon Platinum 8488C).", "r²SCAN relaxation of a reaction's end in our DFT code, 3 runs (214 to 216 atoms): 282 to 1,026 s each on 16 vCPUs (AMD EPYC, Intel Xeon).", "r²SCAN elastic band in our DFT code (216 atoms): 1,033 s on 32 vCPUs (AMD EPYC).", "HSE06 relaxation in our DFT code (215 atoms): 27 s on one H200.", "HSE06 single point with a search for lower states in our DFT code, 2 runs (214 to 215 atoms): 54 to 64 s each on one H200.", "HSE06 relaxation of a reaction's end in our DFT code (216 atoms): 430 s on 32 vCPUs (AMD EPYC).", "HSE06 relaxation of a reaction's end in our DFT code (216 atoms): 20 s on one H100.", "HSE06 elastic band in our DFT code (216 atoms): 149 s on one H100.", "HSE06 single point with a search for lower states in our DFT code, 3 runs (216 atoms): 68 to 70 s each on one H100.", "HSE06 relaxation of a reaction's end in our DFT code (214 atoms): 38 s on one H200.", "HISS single point with a search for lower states in our DFT code, 3 runs (216 atoms): 85 to 86 s each on one H100.", "HISS single point with a search for lower states in our DFT code, 2 runs (214 to 215 atoms): 95 to 97 s each on one H200.", "r²SCAN displacements of hydrogen in our DFT code, 3 runs (216 atoms): 870 to 1,073 s each on 16 vCPUs (Intel Xeon, Intel Xeon 6975P-C)."]}